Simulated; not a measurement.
{"fragment": "MoCl3", "formula": "MoCl3", "face": "Mo(111)", "about": "Part of a network of reactions for the thermal atomic layer deposition of Mo on itself. The slab was cut from the crystal at rev-vdW-DF2's lattice (a = 3.149 Å), and is 9.7 Å thick, with its lowest 50% of atoms held. In rev-vdW-DF2 its surface energy is 8% above that of the lowest face that was tried, (110). In rev-vdW-DF2's tests of this slab with Cl, CO and an adatom, a finer k-mesh than the energies' moved an energy of adsorption by up to 0.03 eV (1.5%), a wider cell (where the site was the same) by 0.010 eV (0.6%), and more held layers by 0.06 eV (3.7%), where the percentages are of those energies' mean size.", "method": "Plane-wave PAW DFT. rev-vdW-DF2 made the structures and vibrations, from starts that learned potentials proposed, and r²SCAN+rVV10, optB88-vdW and RPBE are single points on those structures. optB88-vdW is close kin to rev-vdW-DF2, so their agreement shows little, and RPBE has no dispersion, so it binds large fragments too weakly. A star marks what is adsorbed. Each fragment is alone in its cell on a clean face, where a film that grows is crowded and rough. Energies are electronic, with no zero-point energy unless they say so. The slab is Mo84, with its lowest 42 atoms held, in a cell of 1.20 nm² by 25 Å, with a dipole correction. Its k-mesh is 2×2 shifted for structures and 3×3 shifted for energies, which are extrapolated from a Gaussian smearing of 0.2 eV. Each energy had a search for lower electronic states. rev-vdW-DF2's also tested for a magnet, and the other methods have spin only where it found one. Free molecules and solids were relaxed in rev-vdW-DF2 too, in cells and meshes of their own, and each method has one cutoff for them and the slab. Atoms count as bonded within 1.22 times the sum of their covalent radii plus 0.1 Å, and hollows of different stacking aren't told apart. Wavenumbers are with the slab held still, so by the reduced mass the stretch of a bond to one of its atoms is too low, by up to about half where that atom is much the lighter.", "search": "The learned potential PET-MAD relaxed 112 starts, which were made by docking it at random sites. It then tried 64 changes to the lowest. Another learned potential relaxed 144 more starts. DFT relaxed 4 of the proposed structures.", "known_errors": ["Against 9 binding energies of H, O and small molecules on Ru, Rh and Ir, derived from measurements, the mean absolute error was 0.33 eV (29% of the mean size) in rev-vdW-DF2, 0.49 (43%) in r²SCAN+rVV10, 0.33 (29%) in optB88-vdW and 0.29 (25%) in RPBE. In rev-vdW-DF2, all of them were too strong. RPBE's error is mostly that of NH₃ and two alkanes, which it binds too weakly or not at all. In rev-vdW-DF2, 7 differences between them of over 0.2 eV (0.61 on average) were 25% off, and 100% had the right sign. So rev-vdW-DF2 missed our pass mark (0.2 eV and 25%, with differences under 50% off and 85% right in sign). Trends between faces are barely tested. No measured case had a halogen, a precursor or a large ligand, or was on Mo or a compound.", "In all 26 whole reactions that were checked against tabulated enthalpies (of metal halides, carbonyls and RuO₄), all four methods put the way from the gaseous precursor to the film too far uphill, by a mean 1.6 to 1.9 eV a molecule (47% to 57% of the mean size). Their spread doesn't show this error, and how it's shared among the steps is unknown.", "A random 75 early fragments were searched again, about three times as hard and from another seed. In rev-vdW-DF2 that found a state over 0.1 eV lower (3% of a mean formation energy) in 6 of them, by at most 0.8 eV. The larger ones among them had had about 50 to 65 starts on PET-MAD, where later ones have 112."], "first_starts_that_became_something_else_on_PET-MAD": {"MoCl2* + Cl*": 40, "MoCl* + 2 Cl*": 7}, "adsorption_energy_eV": {"reaction": "MoCl3(g) → MoCl3*", "unpaired_electrons_in_the_gas": 3, "rev-vdW-DF2": -7.2, "r²SCAN+rVV10": -7.29, "optB88-vdW": -7.07, "RPBE": -5.65, "range": "1.64 eV, 24% of their mean size (0.22 eV without RPBE)", "signs": "agree"}, "formation_energy_eV": {"reaction": "Mo(solid) + 3 HCl(g) → MoCl3* + 1.5 H2(g)", "rev-vdW-DF2": -6.11, "r²SCAN+rVV10": -6.6, "optB88-vdW": -6.28, "RPBE": -5.07, "range": "1.53 eV, 25% of their mean size (0.49 eV without RPBE)", "signs": "agree"}, "desorption": {"about": "Whole, by detailed balance with an ideal gas, assuming that every collision sticks with no barrier, on 15 sites a nm². It may react sooner. The adsorbate's atoms vibrate harmonically on a rigid slab, with imaginary modes and those under 50 cm⁻¹ raised to that, which understates the entropy of what is loosely bound.", "°C": [200, 300, 400], "rev-vdW-DF2_zero_point_change_on_adsorbing_eV": 0.03, "free_energy_of_adsorption_at_10_Pa_eV": {"rev-vdW-DF2": [-5.75, -5.46, -5.17], "r²SCAN+rVV10": [-5.84, -5.55, -5.26], "optB88-vdW": [-5.61, -5.33, -5.04], "RPBE": [-4.19, -3.91, -3.62]}, "log10_rate_constant_per_s": {"rev-vdW-DF2": [-57.5, -44.3, -35.1], "r²SCAN+rVV10": [-58.4, -45.1, -35.7], "optB88-vdW": [-56.0, -43.1, -34.1], "RPBE": [-40.9, -30.6, -23.4], "range": [17.5, 14.5, 12.3], "range_without_RPBE": [2.4, 2.0, 1.6]}}, "in_rev-vdW-DF2": {"bonded": "Mo to 7 Mo; Cl to 1 Mo (×3)", "bonds_to_the_slab_Å": {"Mo1–Mo(s)": [2.52, 2.68, 2.68, 2.69, 3.08, 3.08, 3.08], "Cl2–Mo(s)": [2.39], "Cl3–Mo(s)": [2.39], "Cl4–Mo(s)": [2.4]}, "own_bonds_Å": {"Mo1–Cl2": 2.56, "Mo1–Cl3": 2.57, "Mo1–Cl4": 2.56}, "bader_charge_e": -1.12, "bader_charges_e": {"Mo1": 0.56, "Cl2": -0.56, "Cl3": -0.56, "Cl4": -0.56}, "work_function_eV": {"clean": 4.27, "with_it": 4.89}, "d_band_centre_of_the_bonded_atoms_when_clean_eV": -0.17, "largest_move_of_a_slab_atom_Å": 0.17, "wavenumbers_cm-1": "54 71 72 115 116 156 175 177 203 278 278 293", "poses_and_their_eV_above_it_on_the_structures_mesh": [["Mo to 7 Mo; Cl to 1 Mo (×3)", 0.0], ["Mo to 7 Mo; Cl to 2 Mo (×3)", 0.27]], "structure_Å": "Mo1 0.00 0.00 0.99; Cl2 -0.68 1.95 2.51; Cl3 -1.38 -1.54 2.51; Cl4 2.01 -0.42 2.51; Mo(s) 0.00 0.00 -1.53; Mo(s) 0.84 -2.44 -0.69; Mo(s) 1.69 1.94 -0.70; Mo(s) -2.53 0.49 -0.70; Mo(s) -1.68 -1.93 0.17; Mo(s) 2.51 -0.48 0.17; Mo(s) -0.84 2.41 0.17"}, "doubts": ["Some of these results are doubtful; see the notes after them."], "notes_on_the_results": {"doubts": ["In DFT 2 of its 4 starts didn't stay whole, and the lowest of those became MoCl2* + Cl*, so this minimum may be a high and short-lived one, whose energy is no guide to how strongly the face binds it."]}, "run_times": ["a search for a fragment's poses with the learned potential PET-MAD (88 atoms): 381 s on 16 vCPUs (AMD EPYC).", "relaxations with a learned potential, and not DFT (88 atoms): 8 s on one shared H100.", "rev-vdW-DF2 relaxation of a slab, 5 runs (84 to 88 atoms): 71 to 716 s each on 16 vCPUs (AMD EPYC, Intel Xeon).", "rev-vdW-DF2 single point on a slab, with a search for lower electronic states, 3 runs (84 to 88 atoms): 55 to 929 s each on 16 vCPUs (AMD EPYC, Intel Xeon).", "r²SCAN+rVV10 single point on a slab, with a search for lower electronic states, 2 runs (84 to 88 atoms): 183 to 368 s each on 16 vCPUs (AMD EPYC, Intel Xeon).", "optB88-vdW single point on a slab, with a search for lower electronic states, 2 runs (84 to 88 atoms): 81 to 174 s each on 16 vCPUs (Intel Xeon).", "RPBE single point on a slab, with a search for lower electronic states, 2 runs (84 to 88 atoms): 136 to 168 s each on 16 vCPUs (Intel Xeon).", "rev-vdW-DF2 force constants of an adsorbate by finite differences in the DFT code (88 atoms): 892 s on 16 vCPUs (Intel Xeon)."]}